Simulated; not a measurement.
{"formula": "RbCN5O3", "space_group": "P2_1/c", "property": "electric field gradients and quadrupole couplings", "method": {"name": "r²SCAN", "program": "dft", "known_error": "In our tests on 74 crystals, 83 quadrupole couplings of various elements lay typically 10% from the measured ones, and within 25% four times in five, though small ones can be far off."}, "notes": ["The gradients are for atoms at rest. Vzz is the tensor's principal value of largest size. A coupling is the size of eQVzz/h, for the isotope's tabulated quadrupole moment Q (Stone, IAEA, INDC(NDS)-0833, 2021). A site's number counts its element's sites in the structure's order.", "The remaining notes are on the crystal's structure and ground state.", "The gap in r²SCAN is typically 20 to 30% too narrow, by our tests."], "caution": "Some of these results are doubtful; see the notes after them.", "structure": {"cell": {"a": 7.455, "b": 5.334, "c": 14.334, "beta": 102.71}, "sites": [["Rb", "4e", 0.2155, 0.0471, 0.379], ["C", "4e", 0.2805, 0.7501, 0.6381], ["N", "4e", 0.1586, 0.5744, 0.6486], ["N", "4e", 0.1689, 0.0764, 0.0763], ["N", "4e", 0.2916, 0.5041, 0.525], ["N", "4e", 0.3201, 0.5411, 0.2001], ["N", "4e", 0.3619, 0.7133, 0.5657], ["O", "4e", 0.0781, 0.2258, 0.5555], ["O", "4e", 0.2315, 0.519, 0.2629], ["O", "4e", 0.4407, 0.1056, 0.6886]], "relaxed_in": "r²SCAN", "starting_structure": "a calculated one from the Materials Cloud three-dimensional crystals database, as copied in the data set Massive Atomic Diversity"}, "values": {"sites": {"Rb": {"Vzz_1e21_V_per_m2": 2.24, "asymmetry": 0.98, "isotope": "87Rb", "quadrupole_coupling_size_MHz": 7.23, "highest_NQR_line_MHz": 4.16}, "C": {"Vzz_1e21_V_per_m2": 1.43, "asymmetry": 0.34}, "N1": {"Vzz_1e21_V_per_m2": 7.47, "asymmetry": 0.95, "Vzz_axis": "at 24° to its shortest bond (to N)", "isotope": "14N", "quadrupole_coupling_size_MHz": 3.69, "highest_NQR_line_MHz": 3.64}, "N2": {"Vzz_1e21_V_per_m2": -4.04, "asymmetry": 0.25, "Vzz_axis": "at 90° to its shortest bond (to O)", "isotope": "14N", "quadrupole_coupling_size_MHz": 2.0, "highest_NQR_line_MHz": 1.62}, "N3": {"Vzz_1e21_V_per_m2": 8.35, "asymmetry": 0.8, "Vzz_axis": "at 44° to its shortest bond (to N)", "isotope": "14N", "quadrupole_coupling_size_MHz": 4.13, "highest_NQR_line_MHz": 3.92}, "N4": {"Vzz_1e21_V_per_m2": -1.69, "asymmetry": 0.74, "Vzz_axis": "at 62° to its shortest bond (to O)", "isotope": "14N", "quadrupole_coupling_size_MHz": 0.837, "highest_NQR_line_MHz": 0.783}, "N5": {"Vzz_1e21_V_per_m2": -8.91, "asymmetry": 0.25, "Vzz_axis": "at 63° to its shortest bond (to N)", "isotope": "14N", "quadrupole_coupling_size_MHz": 4.4, "highest_NQR_line_MHz": 3.58}, "O1": {"Vzz_1e21_V_per_m2": 23.8, "asymmetry": 0.47, "isotope": "17O", "quadrupole_coupling_size_MHz": 14.8, "highest_NQR_line_MHz": 4.26}, "O2": {"Vzz_1e21_V_per_m2": -21.6, "asymmetry": 0.79, "isotope": "17O", "quadrupole_coupling_size_MHz": 13.3, "highest_NQR_line_MHz": 3.65}, "O3": {"Vzz_1e21_V_per_m2": -21.4, "asymmetry": 0.8, "isotope": "17O", "quadrupole_coupling_size_MHz": 13.2, "highest_NQR_line_MHz": 3.62}}}, "ground_state": {"method": "r²SCAN", "program": "dft", "energy_above_hull_meV_per_atom": 644, "magnetic_order": "none"}, "notes_on_the_results": {"notes": ["By Löwdin's projections, N1's p orbital along the axis of Vzz holds 1.00 electrons, and the two across it 1.40 each on average; N3's p orbital along the axis of Vzz holds 0.92 electrons, and the two across it 1.34 each on average; N5's p orbital along the axis of Vzz holds 1.54 electrons, and the two across it 1.10 each on average. These counts move charge from anions to cations, so they compare only between sites with like neighbours, and to about 0.03 electron. In our tests such counts followed large changes of a gradient, but not always those of about 10%.", "Where the asymmetry is near 1, Vzz's sign and axis say little."]}, "run_times": {"this_property": ["r²SCAN single point with electric field gradients (40 atoms, 80 k-points): 17 s on 16 vCPUs (Intel Xeon).", "r²SCAN single point (40 atoms, 80 k-points): 38 s on 16 vCPUs (Intel Xeon).", "Together these used 15 vCPU-minutes."]}}